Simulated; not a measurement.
{"formula": "La3SnO2", "space_group": "I4/mmm", "property": "relaxed structure and formation energy", "method": {"name": "r²SCAN", "program": "dft", "known_error": "On oxides and halides in our tests, it missed measured formation enthalpies by 0.07 eV per atom and volumes by 1% on average. Its competing phases and elements may have used one too. Put on one zero, their energies agreed within 0.13 meV per atom in nine of ten, but about one magnetic run in fifty ended in another state."}, "notes": ["A learned potential took the relaxation's first steps, and DFT finished it. No distortion of lower symmetry was looked for, except any that an order of spins or orbitals brings, so the crystal may be unstable against one.", "The values with spin–orbit coupling rest on a further run, with no atom moved. All the others leave it out.", "The hull is built from a list of measured and predicted phases of these elements, in the same method. Most of those were relaxed by a learned potential and then loosely by DFT, which in a few left the potential's cell as it was.", "The states at the Fermi level are averaged over about 0.1 eV.", "A label such as La1 counts that element's sites, in the structure's order.", "The formation energy is relative to double hcp La, grey Sn and O₂ molecules.", "Our list of phases has no other structure of this formula, so none was compared."], "caution": "Some of these results are doubtful; see the notes after them.", "structure": {"cell": {"a": 4.827, "c": 12.23}, "sites": [["La", "2a", 0, 0, 0], ["La", "4d", 0, 0.5, 0.25], ["Sn", "2b", 0, 0, 0.5], ["O", "4e", 0, 0, 0.1968]], "relaxed_in": "r²SCAN", "before_relaxation": {"source": "a calculated one from the Alexandria database", "space_group": "I4/mmm", "cell": {"a": 4.845, "c": 12.183}, "sites": [["La", "2a", 0, 0, 0], ["La", "4d", 0, 0.5, 0.25], ["Sn", "2b", 0, 0, 0.5], ["O", "4e", 0, 0, 0.1976]]}}, "values": {"formation_energy_eV_per_atom": -2.405, "energy_above_hull_meV_per_atom": 16, "cohesive_energy_eV_per_atom": 5.86, "band_gap_eV": 0.0, "states_at_fermi_level_per_eV_per_atom": 0.35, "unenhanced_sommerfeld_coefficient_mJ_per_K2_per_mol_of_atoms": 0.83, "density_g_per_cm3": 6.61, "volume_Å3_per_atom": 23.75, "magnetic_order": "none", "formation_energy_with_spin_orbit_eV_per_atom": -2.406, "band_gap_with_spin_orbit_eV": 0.0, "states_at_fermi_level_with_spin_orbit_per_eV_per_atom": 0.36, "dimensions_of_bonding": 3, "is_polar": false, "nearest_neighbours_Å": {"La–O": 2.41, "La–Sn": 3.41}, "neighbours": {"La1": "2 O at 2.41 Å (180° apart), 4 Sn at 3.41 Å and 8 La at 3.90 Å", "La2": "4 O at 2.50 Å, 8 La (4 at 3.41 and 4 at 3.90 Å) and 4 Sn at 3.90 Å", "Sn": "12 La (4 at 3.41 and 8 at 3.90 Å)", "O": "5 La (1 at 2.41 and 4 at 2.50 Å) [OLa₅ square pyramid]"}, "lowest_mixture_of_other_formulas": [{"formula": "La2O3", "space_group": "P-3m1", "share_of_atoms": 0.417, "formation_energy_eV_per_atom": -3.683, "structure_is_from": "the Materials Project"}, {"formula": "La5Sn3O", "space_group": "I4/mcm", "share_of_atoms": 0.375, "formation_energy_eV_per_atom": -1.433, "structure_is_by_analogy": true}, {"formula": "La3SnO", "space_group": "Pm-3m", "share_of_atoms": 0.208, "formation_energy_eV_per_atom": -1.679, "structure_is_from": "Alexandria"}], "energy_above_that_mixture_meV_per_atom": 16}, "notes_on_the_results": {"notes": ["In a separate calculation of its elastic constants at 0 K, a strain lowered the structure's energy, so it came out mechanically unstable. These values are for it undistorted.", "The relaxed crystal is itself among the listed phases, one from Alexandria.", "No lower state came from starting with parallel spins."]}, "run_times": {"relaxation_and_ground_state": ["The learned potential PET-MAD, first guess at the structure, which DFT may not use (6 atoms): 16 s on 4 vCPUs (Intel Xeon).", "r²SCAN single point, 5 runs (6 atoms): from 6 s (200 k-points, spin-polarised, light settings) to 18 s (75 k-points, spin-polarised) on 4 vCPUs, summing to 50 s.", "r²SCAN relaxation (6 atoms, 256 k-points, 4 steps): 28 s on 4 vCPUs (Intel Xeon).", "r²SCAN single point with band energies (6 atoms, 400 k-points, bands at 153 k-points): 13 s on 4 vCPUs (Intel Xeon).", "r²SCAN single point with density of states (6 atoms, 147 k-points, 1,176-point k-mesh for the density of states): 7 s on 4 vCPUs (AMD EPYC).", "r²SCAN+SOC single point with density of states (6 atoms, 147 k-points, 1,176-point k-mesh for the density of states): 11 s on 16 vCPUs (AMD EPYC).", "Together these used 11 vCPU-minutes."]}}